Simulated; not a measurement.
{"formula": "TiCrFeGa", "space_group": "F-43m", "property": "refractive index and optical absorption", "method": {"name": "r²SCAN by independent particles, moved to HSE06's gap, without excitons, local fields, phonons or spin–orbit coupling", "program": "dft", "known_error": "We have no test on magnets, and in our tests on 54 other crystals with direct gaps over 1.2 eV, it missed the refractive index measured below the gap by 3% on average."}, "notes": ["HSE06 can open a false gap in a magnetic chalcogenide, pnictide or intermetallic compound of V, Cr, Fe, Co or Ni that is really a metal, or make a real gap far too wide: in one of our tests three times the measured one.", "The onsets share the error of HSE06's gap. In our tests on 44 magnetic insulators of 3d metals, HSE06 missed the measured gap, mostly an edge of absorption, by 0.7 eV on average, and was usually too wide.", "The remaining notes are on the crystal's structure and ground state.", "r²SCAN puts the magnetic metals Cr, Fe and Co too low in energy beside many of their compounds, so one that has been made can seem unstable, most of all where that element is among its competing phases.", "r²SCAN can choose the wrong magnetic order, or give one to a crystal that really has none."], "caution": "Some of these results are doubtful; see the notes after them.", "values": {"refractive_index_at_long_wavelengths": 4.27, "electronic_permittivity": 18.2, "refractive_index_at_589_nm": 5.29, "abbe_number": null, "onset_of_direct_absorption_at_1_per_μm_eV": 1.92, "onset_above_band_gap_eV": 1.02, "onset_of_direct_absorption_at_10_per_μm_eV": 2.37, "direct_absorption_at_589_nm_per_μm": 5.0, "efficiency_of_an_ideal_solar_cell_0.5_μm_thick_by_direct_absorption_percent": 8.8}, "structure": {"cell": {"a": 5.953}, "sites": [["Ti", "4a", 0, 0, 0], ["Cr", "4c", 0.25, 0.25, 0.25], ["Fe", "4d", 0.75, 0.75, 0.75], ["Ga", "4b", 0.5, 0.5, 0.5]], "relaxed_in": "r²SCAN", "starting_structure": "a calculated one from the Open Quantum Materials Database"}, "ground_state": {"method": "r²SCAN", "program": "dft", "energy_above_hull_meV_per_atom": 58, "magnetic_order": "ferromagnetic"}, "notes_on_the_results": {"notes": ["Every transition is moved up by 1.26 eV, which makes the least direct gap 1.92 eV, as in HSE06. The band gap in HSE06 is 0.91 eV, and without a phonon or the flip of a spin nothing is absorbed between the two.", "The transition across r²SCAN's least direct gap, at Γ, is allowed: its Kane energy 2|p|²/m is 1.24 eV, as a mean over polarisations. Several states lie at each end, and the Kane energy is summed over those at one end.", "Up to 9 eV, the mean ε₂, smoothed by 0.1 eV, has a peak of 40 at 3.6 eV.", "Light of 589 nm lies above the direct gap, so the index there is the real part of a complex one, which we haven't tested and which can change fast with the wavelength. The index rises by 0.8659 from 656 to 486 nm, for an Abbe number of 5.0, which doesn't count, since the crystal absorbs at or near those wavelengths.", "Sunlight (AM1.5G) offers 52.1 mA/cm² above the band gap of 0.91 eV, of which a film 500 nm thick on a mirror, with no reflection at its front, absorbs 16.2 by direct transitions. With only the radiative loss of a perfect absorber with that gap, a film's efficiency would be 8.8%. That is as uncertain as the absorption near the edge.", "The shift exceeds the gap that it corrects, so the strength of the absorption near the edge is uncertain. Where that absorption is strong, the index is uncertain too, even at long wavelengths. In a magnet one shift for all transitions is crude, and those within an ion's own shell, which colour many such crystals, are missing.", "The remaining notes are on the crystal's structure and ground state.", "Calculated moments can open a gap as narrow as this crystal's in one that is really a metal, as r²SCAN's do in TaSe₂, though a real gap may also be wider."]}, "run_times": {"this_property": ["HSE06 single point with band energies (4 atoms, 5×5×5 k-mesh, bands at 4 k-points, spin-polarised): 17 s on 16 vCPUs (AMD EPYC).", "HSE06 single point (4 atoms, 5×5×5 k-mesh, spin-polarised): 13 s on 16 vCPUs (AMD EPYC).", "r²SCAN single point with independent-particle optics (4 atoms, 9×9×9 k-mesh, 57 bands, k·p interpolation between the k-points, spin-polarised): 31 s on 4 vCPUs (AMD EPYC).", "r²SCAN single point with independent-particle optics (4 atoms, 9×9×9 k-mesh, 1 k-point for the optics, 21 empty bands, spin-polarised): 29 s on 4 vCPUs (AMD EPYC).", "Together these used 12 vCPU-minutes."]}}